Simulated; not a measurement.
{"formula": "C12H11IO", "space_group": "P-1", "property": "spin–orbit splittings at the band edges", "method": {"name": "r²SCAN with spin–orbit coupling", "program": "dft", "known_error": "In our tests on 11 semiconductors with no atom heavier than tellurium, r²SCAN's split-off energies were typically 5% under the measured ones (in Carrier and Wei, arXiv:cond-mat/0403409), while its gaps are usually too narrow, and its spin splittings have had only one test against measurement (Sakano et al., arXiv:1205.3005)."}, "notes": ["The bands, and so the gap, were made self-consistent with spin–orbit coupling, with no atom moved.", "The crystal has an inversion, which with time reversal keeps every level twofold, so no band's spins are split.", "Coordinates of k are in the reciprocal axes of the conventional cell.", "The remaining notes are on the crystal's structure and ground state.", "In a crystal of molecules, the gap in r²SCAN+rVV10 was typically 35 to 45% narrower than by G₀W₀ in our tests."], "structure": {"cell": {"a": 6.538, "b": 8.521, "c": 9.637, "alpha": 108.2, "beta": 89.8, "gamma": 95.89}, "sites": [["C", "2i", 0.0265, 0.3881, 0.1621], ["C", "2i", 0.011, 0.6753, 0.7101], ["C", "2i", 0.0549, 0.1892, 0.4655], ["C", "2i", 0.1058, 0.8242, 0.0415], ["C", "2i", 0.1171, 0.2369, 0.3451], ["C", "2i", 0.1324, 0.7697, 0.4708], ["C", "2i", 0.1849, 0.5601, 0.8681], ["C", "2i", 0.1988, 0.6349, 0.6479], ["C", "2i", 0.2607, 0.6819, 0.527], ["C", "2i", 0.2677, 0.7067, 0.9974], ["C", "2i", 0.3086, 0.5407, 0.728], ["C", "2i", 0.4562, 0.726, 0.0546], ["H", "2i", 0.0789, 0.8659, 0.1588], ["H", "2i", 0.1517, 0.4894, 0.1854], ["H", "2i", 0.1519, 0.1198, 0.5102], ["H", "2i", 0.1494, 0.9353, 0.0082], ["H", "2i", 0.1807, 0.8087, 0.3777], ["H", "2i", 0.1685, 0.446, 0.8981], ["H", "2i", 0.2613, 0.2035, 0.2938], ["H", "2i", 0.3024, 0.4094, 0.6632], ["H", "2i", 0.4073, 0.6525, 0.4777], ["H", "2i", 0.4288, 0.358, 0.9873], ["H", "2i", 0.4708, 0.588, 0.7522], ["O", "2i", 0.08, 0.2653, 0.0317], ["I", "2i", 0.4282, 0.067, 0.7719]], "relaxed_in": "r²SCAN+rVV10", "starting_structure": "a measured one from the Crystallography Open Database"}, "values": {"r²SCAN_gap_without_the_coupling_eV": 3.76, "r²SCAN_gap_with_the_coupling_eV": 3.72, "valence_top_at": "near k = (0.29, −0.33, 0.46)", "conduction_bottom_at": "zone-boundary point k = (0.5, 0, 0)", "valence_spin_splitting_meV": 0, "valence_spin_splitting_coefficient_α_eV_Å": 0, "conduction_spin_splitting_meV": 0, "conduction_spin_splitting_coefficient_α_eV_Å": 0}, "ground_state": {"method": "r²SCAN+rVV10", "program": "dft", "energy_above_hull_meV_per_atom": 206, "magnetic_order": "none"}, "notes_on_the_results": {"notes": ["Without the coupling, neither edge is a threefold level that lies clear of the other bands, so no split-off energy is given.", "The remaining notes are on the crystal's structure and ground state.", "Its volume ends 7% smaller than in the measured structure from which it began. The calculation leaves out thermal and zero-point expansion."]}, "run_times": {"this_property": ["r²SCAN single point, 2 runs (50 atoms): 8 s (24 k-points) and 30 s (90 k-points) on 16 vCPUs (Intel Xeon).", "r²SCAN single point with band energies, 3 runs (50 atoms, 24 k-points): from 10 s (bands at 15 k-points) to 48 s (bands at 92 k-points) on 16 vCPUs (Intel Xeon), summing to 89 s.", "r²SCAN+SOC single point with band energies (50 atoms, 24 k-points, with a search for the band edges over many further k-points): 58 s on 16 vCPUs (Intel Xeon).", "Together these used 49 vCPU-minutes."]}}